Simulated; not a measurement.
{"formula": "Cu6As4S9", "space_group": "P1", "property": "relaxed structure and formation energy", "method": {"name": "r²SCAN", "program": "dft", "known_error": "On compounds other than oxides and halides in our tests, it missed measured formation enthalpies by 0.06 eV per atom and volumes by 1.6% on average. Its competing phases and elements may have used any of our builds. Put on one zero, their energies agreed within 0.13 meV per atom in nine of ten, but about one magnetic run in fifty ended in another state."}, "notes": ["The hull is built from a list of measured and predicted phases of these elements, in the same method. Most of those were relaxed by a learned potential and then loosely by DFT, which in a few left the potential's cell as it was.", "In our tests the cohesive energies of 22 transition metals missed by 0.4 eV per atom on average, and a compound carries its elements' errors in proportion.", "A label such as Cu1 counts that element's sites, in the structure's order.", "The formation energy is relative to fcc Cu, black As (not its usual form) and orthorhombic S₈.", "Our list of phases has no other structure of this formula, so none was compared.", "r²SCAN puts Cu's and Ag's filled d levels too high, so such a compound's gap is typically 0.6 to 1.1 eV too narrow, and can close."], "caution": "Some of these results are doubtful; see the notes after them.", "values": {"formation_energy_eV_per_atom": -0.269, "energy_above_hull_meV_per_atom": 32, "cohesive_energy_eV_per_atom": 3.5, "band_gap_eV": 0.49, "gap_is_direct": false, "least_direct_gap_eV": 0.52, "density_g_per_cm3": 4.46, "volume_Å3_per_atom": 19.0, "magnetic_order": "none", "dimensions_of_bonding": 3, "is_polar": true, "nearest_neighbours_Å": {"As–S": 2.21, "Cu–S": 2.27}, "neighbours": {"Cu1, Cu2, Cu3, Cu4, Cu5, Cu6, Cu7, Cu8, Cu9, Cu10, Cu11 and Cu12": "4 S at 2.27 to 2.33 Å [CuS₄ tetrahedron, angles 103 to 123°]", "As1, As2, As3, As4, As5, As6, As7 and As8": "3 S at 2.21 to 2.47 Å", "S1, S4, S6, S7, S8, S10, S11, S12, S13, S15, S16 and S17": "1 As at 2.21 to 2.26 Å and 3 Cu at 2.27 to 2.33 Å", "S2, S3, S5, S9, S14 and S18": "2 Cu at 2.27 to 2.30 Å and 2 As at 2.33 to 2.47 Å"}, "shortest_distances_of_other_pairs_Å": {"Cu–Cu": 3.5}, "lowest_mixture_of_other_formulas": [{"formula": "Cu9As4S12", "space_group": "R3", "share_of_atoms": 0.877, "formation_energy_eV_per_atom": -0.323, "structure_is_by_analogy": true}, {"formula": "As4S4", "space_group": "P2_1/c", "share_of_atoms": 0.105, "formation_energy_eV_per_atom": -0.169, "structure_is_from": "the Materials Project"}, {"formula": "As", "share_of_atoms": 0.018}], "energy_above_that_mixture_meV_per_atom": 32}, "measured": ["Measured at an unlisted temperature: a = 9.103 Å, b = 9.111 Å, c = 9.860 Å, α = 90.27°, β = 107.58° and γ = 109.53° (Bindi et al., The Canadian Mineralogist 51, 851, 2013; COD 9017187). The relaxed volume is 1.0% smaller. In the measured cell, the relaxed fractional coordinates put every atom within 0.24 Å of its measured place. One As atom's 3 nearest S in the measured crystal lie at a mean of 2.43 Å, and in the relaxed one the same atoms lie at a mean of 2.31 Å. One Cu atom's 4 nearest S in the measured crystal lie at a mean of 2.23 Å, and in the relaxed one the same atoms lie at a mean of 2.30 Å. Either the calculation or the measurement may be at fault, since published coordinates are often much less sure than the cell.", "The measured enthalpy of formation is −0.237 eV per atom, at 298 K, by electromotive force measurements, taken here to be of the form with space group P1 (quoted by Babanly et al., Condensed Matter and Interphases, 2024).", "A measured enthalpy of formation is usually for about 298 K, and from the elements in their standard states. It includes zero-point motion and the heat that the compound and its elements take up from 0 K, which a calculated formation energy leaves out.", "Measured: density 4.46 g/cm³ (sinnerite, synthetic, calculated from cell, X-ray cell).", "Measured: formation enthalpy -419.5 kJ/mol (298 K, EMF).", "Measured: formation enthalpy -434 kJ/mol (at 298 K, by electromotive force measurements).", "Measured: volume 19.20 Å³/atom (diffraction).", "Measured: volume 18.98 Å³/atom (diffraction)."], "structure": {"cell": {"a": 9.078, "b": 9.07, "c": 9.829, "alpha": 90.11, "beta": 107.75, "gamma": 109.44}, "sites": [["Cu", "1a", 0, 0, 0], ["Cu", "1a", 0.0441, 0.3502, 0.8063], ["Cu", "1a", 0.1327, 0.0503, 0.3971], ["Cu", "1a", 0.3369, 0.4508, 0.5994], ["Cu", "1a", 0.378, 0.7764, 0.4043], ["Cu", "1a", 0.4468, 0.143, 0.1904], ["Cu", "1a", 0.4979, 0.4978, 0.9969], ["Cu", "1a", 0.5759, 0.1692, 0.6014], ["Cu", "1a", 0.647, 0.5259, 0.3848], ["Cu", "1a", 0.6911, 0.9051, 0.1918], ["Cu", "1a", 0.8043, 0.5962, 0.8066], ["Cu", "1a", 0.8518, 0.9369, 0.6099], ["As", "1a", 0.091, 0.6983, 0.6134], ["As", "1a", 0.1764, 0.3894, 0.2177], ["As", "1a", 0.2558, 0.7536, 0.999], ["As", "1a", 0.2811, 0.0657, 0.7817], ["As", "1a", 0.5095, 0.8319, 0.7843], ["As", "1a", 0.756, 0.2549, 1.0007], ["As", "1a", 0.8713, 0.2854, 0.3738], ["As", "1a", 0.9286, 0.6106, 0.2052], ["S", "1a", 0.054, 0.1022, 0.8004], ["S", "1a", 0.0816, 0.4387, 0.5982], ["S", "1a", 0.1313, 0.7963, 0.3941], ["S", "1a", 0.2015, 0.1509, 0.2019], ["S", "1a", 0.2493, 0.4914, 1.0094], ["S", "1a", 0.3359, 0.1976, 0.6002], ["S", "1a", 0.4014, 0.5328, 0.3963], ["S", "1a", 0.4363, 0.8856, 0.2058], ["S", "1a", 0.4889, 0.2433, 0.9887], ["S", "1a", 0.549, 0.5988, 0.7955], ["S", "1a", 0.5932, 0.9258, 0.5995], ["S", "1a", 0.6343, 0.2735, 0.4048], ["S", "1a", 0.6999, 0.6543, 0.1972], ["S", "1a", 0.7409, 0.9893, 0.9866], ["S", "1a", 0.7831, 0.3352, 0.7942], ["S", "1a", 0.8367, 0.6815, 0.5946], ["S", "1a", 0.8799, 0.0429, 0.4027], ["S", "1a", 0.9964, 0.7473, 0.0107]], "relaxed_in": "r²SCAN", "before_relaxation": {"source": "a measured one from the Crystallography Open Database", "space_group": "P1", "cell": {"a": 9.103, "b": 9.111, "c": 9.86, "alpha": 90.27, "beta": 107.58, "gamma": 109.53}, "sites": [["Cu", "1a", 0, 0, 0], ["Cu", "1a", 0.031, 0.338, 0.793], ["Cu", "1a", 0.131, 0.037, 0.39], ["Cu", "1a", 0.334, 0.456, 0.595], ["Cu", "1a", 0.396, 0.802, 0.406], ["Cu", "1a", 0.449, 0.147, 0.191], ["Cu", "1a", 0.496, 0.51, 0.995], ["Cu", "1a", 0.573, 0.165, 0.596], ["Cu", "1a", 0.644, 0.537, 0.38], ["Cu", "1a", 0.694, 0.897, 0.196], ["Cu", "1a", 0.79, 0.59, 0.799], ["Cu", "1a", 0.847, 0.93, 0.598], ["As", "1a", 0.095, 0.701, 0.606], ["As", "1a", 0.18, 0.389, 0.214], ["As", "1a", 0.246, 0.752, 0.995], ["As", "1a", 0.279, 0.063, 0.783], ["As", "1a", 0.512, 0.839, 0.778], ["As", "1a", 0.734, 0.237, 0.991], ["As", "1a", 0.882, 0.293, 0.378], ["As", "1a", 0.937, 0.633, 0.199], ["S", "1a", 0.043, 0.079, 0.789], ["S", "1a", 0.066, 0.429, 0.593], ["S", "1a", 0.145, 0.785, 0.399], ["S", "1a", 0.195, 0.141, 0.185], ["S", "1a", 0.239, 0.508, 0.995], ["S", "1a", 0.337, 0.213, 0.599], ["S", "1a", 0.41, 0.556, 0.408], ["S", "1a", 0.454, 0.895, 0.202], ["S", "1a", 0.473, 0.236, 0.975], ["S", "1a", 0.539, 0.615, 0.797], ["S", "1a", 0.587, 0.92, 0.596], ["S", "1a", 0.635, 0.286, 0.389], ["S", "1a", 0.702, 0.651, 0.188], ["S", "1a", 0.738, 0.992, 0.972], ["S", "1a", 0.764, 0.336, 0.793], ["S", "1a", 0.85, 0.695, 0.614], ["S", "1a", 0.886, 0.038, 0.406], ["S", "1a", 0.993, 0.726, 0.008]]}}, "notes_on_the_results": {"notes": ["DFT reaches this structure both by itself and after a learned potential has taken the relaxation's first steps. No distortion of lower symmetry was looked for, except any that an order of spins or orbitals brings, so the crystal may be unstable against one.", "With a gap as narrow as this crystal's, r²SCAN can put the wrong valley lowest, as it does in Ge.", "Its formula gives only the ratio of its atoms. Judged by their distances, some form As5S11 and As3S7 groups.", "Through its 4 S, each Cu shares corners with 6 to 8 Cu (Cu–S–Cu 99 to 117°) and 4 to 6 As. Through its 3 S, each As shares corners with 7 to 8 Cu and 1 to 2 As (As–S–As 106 to 112°).", "The relaxed crystal is itself among the listed phases, one from the Materials Project, and the Materials Project or the COD lists a sample in its space group.", "No moments survive from a start with parallel spins.", "The band gap is indirect, from Γ to a point near k = (0.15, −0.17, 0.24). At their nearest, the two edges' k-points lie 0.23 Å⁻¹ apart. The least direct gap lies at Γ. Here k is in the reciprocal axes of the conventional cell."]}, "run_times": {"relaxation_and_ground_state": ["The learned potential PET-MAD, first guess at the structure, which DFT may not use (38 atoms): 11 s on 4 vCPUs (Intel Xeon).", "r²SCAN single point, 5 runs (38 atoms): from 42 s (18 k-points, spin-polarised) to 95 s (4×4×4 k-mesh) on 16 vCPUs (AMD EPYC), summing to 5.5 min.", "r²SCAN relaxation, 2 runs (38 atoms): 46 s (18 k-points, 5 steps) and 2.4 min (36 k-points, 6 steps) on 16 vCPUs (AMD EPYC).", "r²SCAN single point with band energies, 2 runs (38 atoms, 36 k-points): 80 s (bands at 31 k-points) and 3.5 min (bands at 145 k-points) on 16 vCPUs (AMD EPYC).", "Together these used 3.6 vCPU-hours."]}}